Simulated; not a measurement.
{"formula": "C10H16CdN2O4S4", "space_group": "P-1", "property": "effective masses", "method": {"name": "r²SCAN+rVV10 without spin–orbit coupling or phonons, as the bare bands' conductivity masses, averaged over each edge's carriers at 300 K", "program": "The DFT code and BoltzTraP2 26.3.1"}, "notes": ["A carrier's mass is the harmonic mean over directions.", "The distance to the next band is the least at one k-point, among the states within 0.1 eV of the edge.", "Values are capped at 50 mₑ. A heavier mass is only rough, and the interpolation's noise can make it far too light.", "Coordinates of k are in the reciprocal axes of the conventional cell.", "The remaining notes are on the crystal's structure and ground state.", "The gap in r²SCAN+rVV10 is typically 20 to 30% too narrow, by our tests."], "caution": "Some of these results are doubtful; see the notes after them.", "values": {"electron_mass_mₑ": 5.6, "electron_masses_by_direction_mₑ": {"at 7° from a": 2.6, "at 19° from [111]": 8.3, "at 5° from [01−1]": 30}, "electron_density_of_states_mass_mₑ": 8.2, "effective_density_of_conduction_states_at_300_K_per_cm3": 5.9e+20, "conduction_bottom_at": "near k = (0.07, 0.36, 0.22)", "distance_to_the_next_conduction_band_eV": 0.49, "hole_mass_mₑ": 3.2, "hole_masses_by_direction_mₑ": {"at 7° from [111]": 1.5, "at 18° from a": 4.2, "at 7° from [01−1]": "over 50"}, "hole_density_of_states_mass_mₑ": 5.1, "effective_density_of_valence_states_at_300_K_per_cm3": 2.9e+20, "valence_top_at": "zone-boundary point k = (0, 0.5, 0)", "distance_to_the_next_valence_band_eV": 0.06}, "structure": {"cell": {"a": 5.957, "b": 8.532, "c": 9.362, "alpha": 121.98, "beta": 99.22, "gamma": 93.58}, "sites": [["N", "2i", 0.3613, 0.1417, 0.1524], ["H", "2i", 0.018, 0.4406, 0.8013], ["H", "2i", 0.0156, 0.74, 0.4233], ["H", "2i", 0.3079, 0.4932, 0.3434], ["H", "2i", 0.3468, 0.4775, 0.0785], ["H", "2i", 0.4296, 0.1066, 0.7016], ["H", "2i", 0.3781, 0.4193, 0.778], ["H", "2i", 0.4388, 0.7326, 0.4727], ["H", "2i", 0.4215, 0.761, 0.0759], ["Cd", "1a", 0, 0, 0], ["C", "2i", 0.0993, 0.6773, 0.3148], ["C", "2i", 0.3315, 0.6228, 0.3466], ["C", "2i", 0.4435, 0.6007, 0.202], ["C", "2i", 0.4311, 0.7788, 0.2009], ["C", "2i", 0.4382, 0.807, 0.8038], ["O", "2i", -0.0102, 0.8138, 0.1203], ["O", "2i", 0.2145, 0.0366, 0.423], ["S", "2i", 0.1609, 0.729, 0.7355], ["S", "2i", 0.1673, 0.8497, 0.2677]], "relaxed_in": "r²SCAN+rVV10", "starting_structure": "a measured one from the Crystallography Open Database"}, "ground_state": {"method": "r²SCAN+rVV10", "program": "dft", "energy_above_hull_meV_per_atom": 218, "magnetic_order": "none"}, "notes_on_the_results": {"notes": ["The conduction band comes within 0.02 eV of its bottom at the zone-boundary point k = (0, 0.5, 0) too.", "Holes, whose edge lies at the zone-boundary point k = (0, 0.5, 0): 1.47 mₑ at 7° from [111], 4.22 at 18° from a and 79 at 7° from [01−1], with a harmonic mean of 3.23. Their density-of-states mass, with all bands and valleys, is 5.07 mₑ. At the edge's own wavevector, the next band lies 0.17 eV lower. Among the states within 0.1 eV of the edge, that vertical distance falls to about 0.06 eV.", "The remaining notes are on the crystal's structure and ground state.", "Its volume ends 8% smaller than in the measured structure from which it began. The calculation leaves out thermal and zero-point expansion."], "on_the_method": {"known_error": "We have no test on bands as narrow as its electrons' and holes', whose masses depend strongly on the functional, and whose real carriers often hop as small polarons."}}, "run_times": {"this_property": ["r²SCAN+rVV10 single point with band energies, 6 runs (37 atoms, 36 k-points): from 8 s (bands at 1 k-point) to 22 s (bands at 320 k-points) on 16 vCPUs (AMD EPYC), summing to 97 s.", "BoltzTraP2, band interpolation and Boltzmann transport (37 atoms, 5 bands, 578 irreducible k-points): 8 s on 4 vCPUs (AMD EPYC).", "Together these used 26 vCPU-minutes."]}}